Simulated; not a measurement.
{"formula": "Cd2Zn2TeSe3", "space_group": "C2", "property": "quasiparticle band gap", "method": {"name": "G₀W₀ from r²SCAN, without phonons or spin–orbit coupling, but for the values that name the coupling", "program": "dft", "known_error": "In our tests on 16 semiconductors with heavy atoms, none an oxide, G₀W₀ from r²SCAN missed the measured band gap by 0.2 eV on average without spin–orbit coupling, and by 0.13 with it."}, "notes": ["For the gap with spin–orbit coupling, each band edge is moved as the coupling moves it in r²SCAN.", "The DFT code gives the quasiparticle levels, and our own scripts extrapolate them in plane waves and k-points and interpolate them onto a denser mesh of k-points."], "structure": {"cell": {"a": 13.194, "b": 6.001, "c": 6.009, "beta": 116.52}, "sites": [["Cd", "4c", 0.1294, 0, 0.869], ["Zn", "4c", 0.1299, 0.5229, 0.3917], ["Te", "2a", 0, 0.2897, 0], ["Se", "2b", 0, 0.7364, 0.5], ["Se", "4c", 0.2499, 0.2645, 0.7224]], "relaxed_in": "r²SCAN+rVV10", "starting_structure": "a calculated one from the Open Quantum Materials Database"}, "values": {"band_gap_eV": 1.99, "gap_type": "direct", "valence_top_at": "Γ", "conduction_bottom_at": "Γ", "least_direct_gap_eV": 1.99, "numerical_error_eV": 0.06, "quasiparticle_weight_at_valence_top": 0.78, "quasiparticle_weight_at_conduction_bottom": 0.81, "gap_between_the_same_states_in_r²SCAN_eV": 1.32, "gap_between_the_same_states_with_bare_exchange_eV": 7.1, "band_gap_with_spin_orbit_eV": 1.84, "least_direct_gap_with_spin_orbit_eV": 1.84}, "ground_state": {"method": "r²SCAN+rVV10", "program": "dft", "energy_above_hull_meV_per_atom": 25, "band_gap_eV": 1.27, "band_gap_with_spin_orbit_eV": 1.13, "magnetic_order": "none"}, "notes_on_the_results": {"notes": ["G₀W₀ starts from r²SCAN without rVV10, whose gap on this structure is 1.32 eV.", "On 125 k-points, with the screening and the empty bands cut off at 100 eV, G₀W₀'s gap is an unconverged 1.93 eV. Extrapolating the mesh, from 32 and 125 points, changes that by +0.02 eV. Extrapolating the basis, by runs with harder PAW files and cutoffs of up to 260 eV on a coarser mesh, and by a remainder that is fitted to higher cutoffs in small cells, changes it by +0.03 eV. The numerical error is about ±0.06 eV, mostly from the basis."]}, "run_times": {"this_property": ["G₀W₀@r²SCAN quasiparticle energies with their ground state, 4 runs (8 atoms): from 20 s (4 k-points, 547 bands, 100 eV screening cutoff) to 55 s (16 k-points, 547 bands, 100 eV screening cutoff) on 4 vCPUs (AMD EPYC), summing to 2.3 min.", "G₀W₀@r²SCAN quasiparticle energies with their ground state, 2 runs (8 atoms): 31 s (32 k-points, 547 bands, 100 eV screening cutoff) and 50 s (4 k-points, 2,098 bands, 260 eV screening cutoff) on 16 vCPUs (AMD EPYC).", "G₀W₀@r²SCAN quasiparticle energies with their ground state (8 atoms, 5×5×5 k-mesh, 547 bands, 100 eV screening cutoff): 2.2 min on 60 vCPUs (Intel Xeon).", "r²SCAN+rVV10 single point with band energies, 2 runs (8 atoms, 48 k-points): 12 s (bands at 36 k-points) and 22 s (bands at 12 k-points) on 4 vCPUs (AMD EPYC).", "r²SCAN single point, 2 runs (8 atoms): 15 s (200 k-points) and 21 s (48 k-points) on 4 vCPUs.", "r²SCAN single point with band energies, 2 runs (8 atoms, 48 k-points): 29 s (bands at 5 k-points) and 48 s (bands at 106 k-points) on 4 vCPUs (Intel Xeon).", "r²SCAN+SOC single point with band energies (8 atoms, 48 k-points, with a search for the band edges over many further k-points): 4 s on one H100 GPU.", "Together these used 2.9 vCPU-hours and 4 s of an H100."]}}